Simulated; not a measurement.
{"formula": "CsRbCdBr4", "space_group": "Ama2", "property": "relaxed structure and formation energy", "method": {"name": "r²SCAN+rVV10", "program": "dft"}, "notes": ["A learned potential took the relaxation's first steps, and DFT finished it. No distortion of lower symmetry was looked for, except any that an order of spins or orbitals brings, so the crystal may be unstable against one.", "The hull is built from a list of measured and predicted phases of these elements, in the same method. Most of those were relaxed by a learned potential and then loosely by DFT, which in a few left the potential's cell as it was.", "A label such as Br1 counts that element's sites, in the structure's order.", "The formation energy is relative to bcc Cs, bcc Rb, hcp Cd and solid Br₂.", "Our list of phases has no other structure of this formula, so none was compared.", "The gap of a halide in r²SCAN+rVV10 is typically 25 to 35% too narrow, by our tests."], "values": {"formation_energy_eV_per_atom": -1.601, "energy_above_hull_meV_per_atom": 39, "cohesive_energy_eV_per_atom": 2.87, "band_gap_eV": 4.05, "gap_is_direct": true, "least_direct_gap_eV": 4.05, "density_g_per_cm3": 3.99, "volume_Å3_per_atom": 38.64, "magnetic_order": "none", "dimensions_of_bonding": 3, "is_polar": true, "nearest_neighbours_Å": {"Cd–Br": 2.61, "Rb–Br": 3.32, "Cs–Br": 3.5}, "neighbours": {"Cs": "7 Br at 3.50 to 3.75 Å [1 more Br at 4.27 Å]", "Rb": "8 Br (6 at 3.32 to 3.51 and 2 at 4.08 Å)", "Cd": "4 Br (2 at 2.61, 1 at 2.62 and 1 at 2.64 Å) [CdBr₄ tetrahedron]", "Br1": "1 Cd at 2.64 Å, 2 Rb at 3.32 Å and 1 Cs at 3.50 Å", "Br2": "1 Cd at 2.62 Å, 2 Rb at 3.51 Å and 2 Cs at 3.52 and 3.61 Å", "Br3": "1 Cd at 2.61 Å, 2 Rb at 3.47 and 4.08 Å and 2 Cs at 3.63 and 3.75 Å"}, "lowest_mixture_of_other_formulas": [{"formula": "CsCdBr3", "space_group": "P6_3/mmc", "share_of_atoms": 0.536, "formation_energy_eV_per_atom": -1.498, "structure_is_from": "the Materials Project"}, {"formula": "Rb4CdBr6", "space_group": "R-3c", "share_of_atoms": 0.393, "formation_energy_eV_per_atom": -1.758, "structure_is_from": "the Materials Project"}, {"formula": "CsBr", "space_group": "Pm-3m", "share_of_atoms": 0.071, "formation_energy_eV_per_atom": -2.06, "structure_is_from": "the Materials Project"}], "energy_above_that_mixture_meV_per_atom": 39}, "structure": {"cell": {"a": 11.182, "b": 11.301, "c": 8.562}, "sites": [["Cs", "4b", 0.25, 0.2025, 0], ["Rb", "4a", 0, 0, 0.4424], ["Cd", "4b", 0.25, 0.2741, 0.4907], ["Br", "4b", 0.25, 0.0667, 0.6322], ["Br", "4b", 0.25, 0.4348, 0.7107], ["Br", "8c", 0.0562, 0.2875, 0.3211]], "relaxed_in": "r²SCAN+rVV10", "before_relaxation": {"source": "a calculated one, made by putting other elements into a structure from the Materials Project or the Crystallography Open Database and relaxing it with the learned potential PET-OMat", "space_group": "Ama2", "cell": {"a": 11.487, "b": 12.216, "c": 8.907}, "sites": [["Cs", "4b", 0.25, 0.1844, 0], ["Rb", "4a", 0, 0, 0.4323], ["Cd", "4b", 0.25, 0.2681, 0.4971], ["Br", "4b", 0.25, 0.0712, 0.6264], ["Br", "4b", 0.25, 0.4206, 0.7087], ["Br", "8c", 0.0621, 0.2736, 0.3268]]}}, "notes_on_the_results": {"notes": ["No moments survive from a start with parallel spins.", "The band gap is direct, at Γ."], "on_the_method": {"known_error": "On compounds with a large volume per atom in our tests, it missed measured formation enthalpies by 0.06 eV per atom and volumes by 1.7% on average. Its competing phases and elements may have used any of our builds. Put on one zero, their energies agreed within 0.13 meV per atom in nine of ten, but about one magnetic run in fifty ended in another state."}}, "run_times": {"relaxation_and_ground_state": ["The learned potential PET-MAD, first guess at the structure, which DFT may not use (14 atoms): 10 s on 4 vCPUs (Intel Xeon).", "r²SCAN+rVV10 single point (14 atoms, 18 k-points, spin-polarised): 25 s on 4 vCPUs (AMD EPYC).", "r²SCAN+rVV10 relaxation, 2 runs (14 atoms): 8 s (96 k-points, 2 steps) and 16 s (18 k-points, 6 steps) on 16 vCPUs.", "r²SCAN+rVV10 single point with band energies (14 atoms, 18 k-points, bands at 40 k-points): 15 s on 16 vCPUs (Intel Xeon).", "r²SCAN+rVV10 single point with band energies (14 atoms, 18 k-points, bands at 4 k-points): 27 s on 4 vCPUs (Intel Xeon).", "Together these used 15 vCPU-minutes."]}}